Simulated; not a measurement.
{"formula": "MgS2", "space_group": "Pa-3", "property": "Seebeck coefficient against doping and temperature", "of": {"carriers": "electrons"}, "method": {"name": "Boltzmann equation at a constant relaxation time, on r²SCAN's bands with spin–orbit coupling", "program": "The DFT code and BoltzTraP2 26.3.1", "known_error": "In our only tests with gaps over 1 eV in r²SCAN, on three oxides and TiCoSb, whose gaps reach 2.2 eV, it fell short of all 14 measured coefficients, typically by a third."}, "notes": ["BoltzTraP2 interpolated the bands from 194 k-points that symmetry leaves distinct, and misses further points near the edges by about 2 meV.", "Each mass is that of one parabolic band with as many electrons and the same conductivity or Seebeck coefficient.", "While one sign of carrier conducts, the coefficient depends on how the relaxation time changes with energy, and not on its length. The second set of values has scattering in proportion to the density of states, which in doped crystals missed measurements by more, nearly always falling short, and sometimes had the wrong sign.", "Doping only moves the Fermi level in the static crystal's bands, which is crude at 10²¹ per cm³. Phonon drag and polarons are left out, and whether the crystal can be so doped or so heated isn't calculated.", "The remaining notes are on the crystal's structure and ground state.", "The gap in r²SCAN is typically 20 to 30% too narrow, by our tests."], "caution": "Some of these results are doubtful; see the notes after them.", "structure": {"cell": {"a": 6.108}, "sites": [["Mg", "4a", 0, 0, 0], ["S", "8c", 0.4011, 0.4011, 0.4011]], "relaxed_in": "r²SCAN", "starting_structure": "a calculated one from the Alexandria database"}, "values": {"net_doping_per_cm3": [1e+18, 1e+19, 1e+20, 1e+21], "seebeck_coefficient_microvolt_per_K": {"300 K": [-664, -466, -272, -107], "600 K": [-756, -557, -360, -172], "900 K": [-809, -610, -413, -220]}, "seebeck_coefficient_with_scattering_by_density_of_states_microvolt_per_K": {"300 K": [-601, -403, -212, -52], "600 K": [-691, -493, -296, -110], "900 K": [-750, -552, -354, -163]}, "conductivity_over_relaxation_time_1e18_per_ohm_m_s": {"300 K": [0.032, 0.32, 3.2, 28], "600 K": [0.023, 0.23, 2.3, 20], "900 K": [0.017, 0.17, 1.7, 15]}, "fermi_level_above_the_conduction_band_bottom_eV": {"300 K": [-0.13, -0.07, -0.01, 0.08], "600 K": [-0.34, -0.22, -0.1, 0.04], "900 K": [-0.57, -0.39, -0.21, -0.02]}, "conductivity_mass_in_electron_masses": {"300 K": [0.88, 0.88, 0.89, 1.0], "600 K": [1.2, 1.2, 1.2, 1.4], "900 K": [1.7, 1.7, 1.7, 1.9]}, "seebeck_mass_in_electron_masses": {"300 K": [3.8, 3.8, 3.8, 3.9], "600 K": [3.8, 3.8, 3.8, 3.8], "900 K": [3.8, 3.8, 3.8, 3.8]}, "highest_power_factor_over_relaxation_time_1e10_W_per_m_K2_s": {"300 K": 34, "600 K": 60, "900 K": 73}, "doping_at_that_power_factor_per_cm3": {"300 K": 6e+20, "600 K": 1e+21, "900 K": 1e+21}, "seebeck_coefficient_at_that_power_factor_microvolt_per_K": {"300 K": -143, "600 K": -175, "900 K": -220}, "gap_of_these_bands_eV": 2.8}, "ground_state": {"method": "r²SCAN", "program": "dft", "energy_above_hull_meV_per_atom": 5, "magnetic_order": "none"}, "notes_on_the_results": {"notes": ["The bands have a gap of 2.80 eV, against a gap of 2.81 eV without spin–orbit coupling.", "Within 0.3 eV of their bottom, the conduction bands have minima at a point near k = (0.27, 0.25, 0.25) (8 valleys), at Γ (one valley, 0.11 eV higher), at M (3 valleys, 0.26 eV higher) and at a point near k = (0.4, 0, 0.32) (12 valleys, 0.27 eV higher). Here k is in the reciprocal axes of the conventional cell. Valleys with a barrier of under 15 meV between them count as one.", "The highest power factor is sought among the dopings of 10¹⁷ to 10²¹ per cm³ that give the coefficient the carriers' own sign, and leave the Fermi level within 0.5 eV of the gap. At 900 K it is still rising at one of those limits."]}, "run_times": {"this_property": ["r²SCAN+SOC single point with band energies, 3 runs (12 atoms, 54 k-points): from 8 s (bands at 22 k-points) to 21 s (bands at 131 k-points) on 16 vCPUs (AMD EPYC), summing to 44 s.", "BoltzTraP2, band interpolation and Boltzmann transport (12 atoms, 12 bands, 194 irreducible k-points): 4 s on 4 vCPUs (AMD EPYC).", "BoltzTraP2, band interpolation and search for valleys (12 atoms, 12 bands, 194 irreducible k-points): 2 s on 4 vCPUs (AMD EPYC).", "Together these used 12 vCPU-minutes."]}}